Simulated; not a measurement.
{"formula": "MnZn5", "space_group": "Cmmm", "property": "magnetic moments under pressure", "method": {"name": "r²SCAN, from cells of slightly less and more volume with the shape and atoms relaxed, at 0 K", "program": "dft", "known_error": "In our tests of r²SCAN on three strongly magnetic metals, the net moment's fall with pressure was within 12% of the measured one in two of them, but three times too small in YFe₂, and in 29 crystals whose d ln m/d ln V was 1 or more, another meta-GGA found no magnetic order in half, and typically differed by a factor of two in the rest."}, "notes": ["The remaining notes are on the crystal's structure and ground state.", "A non-collinear magnetic order, of which none was calculated, may be lower.", "r²SCAN can give a metal moments that are too large, or that the real one lacks, and can choose the wrong order."], "caution": "The crystal's structure or ground state is in some doubt; see the notes after the results.", "structure": {"cell": {"a": 3.804, "b": 11.488, "c": 3.83}, "sites": [["Mn", "2a", 0, 0, 0], ["Zn", "2c", 0.5, 0, 0.5], ["Zn", "4i", 0, 0.3305, 0], ["Zn", "4j", 0, 0.1644, 0.5]], "relaxed_in": "r²SCAN", "starting_structure": "a calculated one from the Alexandria database"}, "values": {"log_moment_slope_with_log_volume": 0.8, "hydrostatic_bulk_modulus_GPa": 92.1}, "ground_state": {"method": "r²SCAN", "program": "dft", "energy_above_hull_meV_per_atom": 8, "magnetic_order": "antiferromagnetic"}, "notes_on_the_results": {"notes": ["With 2% less and more volume (steps of 0.02 in ln V), and the shape and atoms relaxed, in the same magnetic order, the pressure changes by +1.93 and −1.75 GPa, which is a bulk modulus of 92.1 GPa. Each 1% of volume changes a by 0.33%, b by 0.34% and c by 0.33%.", "The integral of the spin density's size, which is 0.70 μB per atom, changes by −1.62% when squeezed and by +1.57% when stretched, so d ln m/d ln V is 0.80.", "The remaining notes are on the crystal's structure and ground state.", "Against the structure on which the magnetic orders were first compared, the lowest one's relaxation strains the crystal by up to 1.3%."]}, "run_times": {"this_property": ["r²SCAN relaxation in a fixed cell, 6 runs (12 atoms, 540 k-points, spin-polarised): from 19 s (2 steps) to 35 s (3 steps) on 16 vCPUs (AMD EPYC), summing to 2.3 min."]}}